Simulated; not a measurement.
{"formula": "BaGdCuTe2Se", "space_group": "Cmcm", "property": "a calculation that gave no result", "of": {"calculation": "magnetocrystalline anisotropy", "settings": {"functional": "r2SCAN", "self-consistent": true}}, "method": {"name": "magnetocrystalline anisotropy, for the crystal as relaxed in r²SCAN+rVV10", "program": "dft"}, "notes": ["The remaining notes are on the crystal's structure and ground state.", "Without spin–orbit coupling, a narrow gap in r²SCAN+rVV10 of a compound of Sb, Te, Hg or Tl can be too wide as well as too narrow.", "With spin–orbit coupling a gap in r²SCAN+rVV10 is usually too narrow, so it needn't be nearer the real one than the gap without.", "r²SCAN+rVV10 can choose the wrong magnetic order, or give one to a crystal that really has none."], "caution": "The crystal's structure or ground state is in some doubt; see the notes after the results.", "structure": {"cell": {"a": 4.345, "b": 14.678, "c": 10.912}, "sites": [["Ba", "4c", 0, 0.27, 0.25], ["Gd", "4a", 0, 0, 0], ["Cu", "4c", 0, 0.5296, 0.25], ["Te", "8f", 0, 0.3586, 0.5626], ["Se", "4c", 0, 0.9382, 0.25]], "relaxed_in": "r²SCAN+rVV10", "starting_structure": "a calculated one from the Open Quantum Materials Database"}, "ground_state": {"method": "r²SCAN+rVV10", "program": "dft", "energy_above_hull_meV_per_atom": 0, "magnetic_order": "antiferromagnetic", "kind_of_order_is_decided_in_this_method": false}, "notes_on_the_results": {"notes": ["The anisotropy is not settled, since with spin–orbit coupling the moments end in another state. The finest k-mesh has 48 points, with a smearing of 0.05 eV.", "The remaining notes are on the crystal's structure and ground state.", "The magnetic order is undecided, since the lowest states are too close to rank with confidence.", "The gap depends on the order: in r²SCAN+rVV10 and on the same k-points, another state, with a net moment of 7.0 μB per formula unit, has a gap that is 0.19 eV narrower."]}, "run_times": {"this_calculation": ["r²SCAN single point with force-theorem magnetic anisotropy, stopped by an error, 3 runs (12 atoms, 48 k-points, spin-polarised): 1.9 to 12 min each on 16 vCPUs (Intel Xeon), summing to 17 min.", "r²SCAN single point (12 atoms, 48 k-points, spin-polarised): 43 s on 4 vCPUs (Intel Xeon).", "pymatgen, Ewald sums of magnetic dipoles: 1 s on 4 vCPUs (AMD EPYC).", "r²SCAN+SOC single point, 2 runs (12 atoms, 48 k-points): 5.3 to 8.6 min each on 16 vCPUs (Intel Xeon).", "Together these used 8.3 vCPU-hours."]}}